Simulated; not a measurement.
{"material": "amorphous SiO₂/largely crystalline HfO₂ with an oxide layer of 50% Mo and 50% Zr", "family": "dipole layers between amorphous silica and largely crystalline hafnia", "design": {"dopant": "Zr", "codopant": "Mo", "share": 50}, "added_cations_1e14_per_cm2": {"Mo": 3.63, "Zr": 3.63}, "method": "Learned potentials made this structure. NEP89 quenched the two films, and PET-MAD relaxed them, and then, with every mass set to 25 u, melted the middle of the stack at 5000 K, held it at 3200 K for 4.5 ps, cooled it to 1400 K in 9 ps and then to 100 K, and relaxed it. r²SCAN at 500 eV (PAW, Γ point, dipole correction) then relaxed it for up to 12 steps, towards 0.12 eV/Å. Atoms tagged 0 stayed where the potentials put them, and those tagged 2 moved as one body. The undoped stacks' and crystalline oxides' values were calculated beforehand in the DFT code, with the same PAW files. A threshold shift is the vacuum step of a blank, which is the same stack with a layer of HfO₂, less this stack's.", "check_against_measurements": "This method missed its check: for six elements, differences between mean shifts were 0.32 V off, where 0.25 was allowed and predicting no change gives 0.44. That supports a large change's direction, and not its size. The other quantities are unchecked. No measured shift was compared for Mo. No measured shift was compared for Zr.", "limits": "There is no silicon channel, gate metal or fixed charge, and the layer was put at the interface by hand. The potentials have no explicit long-range electrostatics. PET-MAD's energies favour large dipoles more than r²SCAN's do, so it probably exaggerates differences between layers. The slab's free faces can set its gap. The melt's height is fixed by an assumed volume for each oxide, which the added thickness mostly repeats.", "note": "This is one small glass. Its step scatters from glass to glass by 0.6 to 1.2 V, depending on the layer, so only the mean of many is a prediction. A state's shares are as the DFT code divides it among the atoms, and another division would give other shares.", "zero_of_the_shifts": "The blank only adds HfO₂ to HfO₂, which should shift nothing, yet its vacuum step lies 0.26 ± 0.05 V from that of the stack with no layer, for an unknown cause. So the zero of these shifts is unsure by about that much, and those from the blank were mostly more negative than the measured ones. This layer's mean shift is negative from the blank and positive from the stack with no layer, so the calculation doesn't show which way it moves a threshold.", "threshold_shift_of_all_cells_V": {"mean": -0.153, "standard_error": 0.071, "cells": 123, "mean_from_the_stack_with_no_layer": 0.115}, "r2SCAN": {"vacuum_step_hafnia_less_silica_eV": 0.515, "slab_gap_eV": 0.525, "highest_filled_state_shares": {"O": 0.95, "Si": 0.0, "Hf": 0.05, "Mo": 0.0, "Zr": 0.0}, "lowest_empty_state_shares": {"O": 0.38, "Si": 0.04, "Hf": 0.0, "Mo": 0.58, "Zr": 0.0}, "threshold_shift_V": -2.155, "largest_force_left_eV_per_angstrom": 0.1, "dopants": {"Mo": {"effective_coordination_number": 3.89, "oxygen_bond_angstrom": 1.774, "share_of_its_oxygens_on_Si": 0.29, "share_of_its_oxygens_on_Hf": 0.29}, "Zr": {"effective_coordination_number": 5.11, "oxygen_bond_angstrom": 2.055, "share_of_its_oxygens_on_Si": 0.35, "share_of_its_oxygens_on_Hf": 0.41}}, "Si_O_Si_bridges": 42, "oxygens_on_one_Si": 12, "O_O_bonds": 0}, "HSE06_on_that_structure": {"vacuum_step_hafnia_less_silica_eV": 0.465, "slab_gap_eV": 1.573}, "structure_from_the_learned_potentials": {"cell_angstrom": [10.5, 10.5, 30.0], "elements": "O O Si O Si O Si O O O O Si O Si O O Si O O O O O O Si O O O O Si O O O Si Si Si O O Si O O Si O Si O O Si Si O O Si O Si Si O Si Si O O O O O O O O O O O Si O O Si Si O O Hf Hf O O O Hf Hf O O O O Hf Hf O Hf O Hf Hf O O O O O O O Hf Hf O O O O O O O O O Hf Hf O O O Hf Hf O O Hf O Hf O O O O Hf O Hf Hf O Hf Hf O O O O O Hf O Hf O O O O O Mo O O Zr O O O O Zr O O O Mo O Mo O O O O Zr Mo O O O O Zr", "tags": "0000110011101101010100000011000010000101101100111010111101000110010010101112212211121221222121112122111121111221121212222122211122211222121212211111111111111111111111111111", "positions_angstrom": [[2.664, 7.051, 7.515], [5.564, 3.476, 7.986], [6.219, 0.589, 7.016], [2.446, 10.055, 8.926], [2.13, 0.15, 15.569], [5.797, 0.833, 10.424], [6.163, 3.412, 6.486], [1.375, 8.033, 5.482], [9.628, 7.721, 15.091], [4.958, 8.97, 11.29], [6.63, 4.487, 12.356], [8.824, 4.387, 7.304], [3.942, 6.72, 12.523], [2.145, 10.198, 12.436], [7.292, 1.156, 8.128], [0.168, 5.3, 10.859], [5.41, 6.345, 5.992], [3.792, 7.13, 9.885], [6.736, 7.254, 5.683], [0.067, 0.019, 9.784], [0.376, 8.959, 7.734], [8.032, 5.595, 7.984], [9.531, 3.603, 8.544], [0.558, 3.048, 8.566], [3.46, 4.846, 8.565], [6.916, 9.828, 6.282], [8.25, 10.235, 14.213], [7.339, 2.945, 10.113], [0.179, 8.973, 6.135], [4.008, 6.889, 5.298], [3.392, 2.081, 8.586], [5.607, 4.732, 5.668], [0.613, 3.748, 11.231], [7.649, 8.38, 6.474], [3.836, 6.4, 8.442], [9.908, 4.815, 6.163], [5.872, 1.86, 6.019], [10.321, 6.775, 13.922], [5.21, 6.528, 7.591], [0.766, 7.926, 10.039], [10.045, 0.878, 11.053], [7.77, 8.082, 8.084], [3.767, 7.832, 11.384], [8.865, 7.027, 10.151], [9.162, 8.438, 5.836], [3.307, 0.58, 7.964], [7.787, 6.77, 9.031], [0.642, 0.29, 12.139], [9.99, 2.514, 11.19], [0.934, 4.253, 6.058], [2.259, 1.774, 15.483], [4.21, 3.451, 8.85], [7.25, 1.276, 9.81], [3.397, 0.593, 11.792], [0.963, 9.328, 9.175], [4.936, 0.061, 11.602], [0.987, 2.714, 5.436], [4.708, 3.649, 10.44], [1.383, 4.032, 7.587], [1.86, 5.415, 5.424], [4.829, 0.07, 7.712], [1.414, 3.21, 9.918], [8.405, 0.628, 10.748], [2.594, 0.757, 6.509], [7.766, 3.491, 6.504], [5.099, 5.115, 14.948], [0.278, 0.039, 5.629], [2.464, 6.873, 5.895], [2.439, 8.736, 11.767], [0.528, 1.597, 7.818], [10.296, 6.903, 10.891], [1.073, 1.298, 6.288], [10.33, 1.99, 19.003], [3.536, 7.327, 15.816], [7.576, 5.17, 20.585], [2.523, 8.8, 24.281], [1.053, 8.803, 22.888], [2.214, 4.444, 15.244], [9.024, 8.811, 22.68], [2.525, 1.798, 24.28], [9.098, 8.749, 20.54], [10.038, 0.122, 20.905], [5.772, 4.945, 19.833], [1.378, 0.051, 24.702], [1.83, 5.44, 20.266], [2.524, 5.296, 24.278], [10.441, 3.549, 23.165], [10.392, 3.408, 21.101], [7.778, 5.302, 24.265], [3.822, 7.049, 24.651], [5.187, 7.051, 23.175], [5.922, 8.75, 20.376], [3.821, 0.049, 24.656], [7.556, 7.388, 20.627], [7.548, 9.889, 19.731], [1.295, 4.259, 17.989], [9.024, 1.801, 22.683], [8.774, 4.562, 19.147], [1.056, 5.299, 22.882], [5.185, 0.05, 23.178], [3.932, 5.514, 20.351], [7.259, 4.33, 16.738], [0.624, 10.376, 16.205], [2.21, 0.523, 20.634], [3.77, 8.804, 22.695], [3.432, 3.404, 20.423], [0.004, 7.317, 20.893], [5.128, 10.491, 21.058], [5.667, 0.309, 13.046], [6.3, 8.802, 22.882], [5.188, 3.55, 23.175], [1.293, 7.196, 19.243], [2.366, 1.844, 18.52], [6.302, 1.799, 22.888], [3.213, 9.98, 16.527], [10.443, 7.051, 23.164], [1.016, 0.204, 19.169], [9.075, 7.054, 24.633], [6.632, 0.048, 24.7], [7.777, 8.802, 24.267], [9.028, 5.302, 22.68], [2.512, 3.207, 16.87], [1.377, 3.551, 24.702], [9.073, 0.053, 24.643], [3.774, 1.797, 22.694], [2.249, 8.988, 18.825], [1.404, 3.492, 19.771], [1.392, 3.745, 12.607], [7.779, 1.799, 24.271], [10.439, 0.053, 23.168], [3.822, 3.546, 24.651], [6.778, 0.393, 17.996], [8.919, 2.076, 20.627], [6.302, 5.302, 22.881], [6.632, 3.554, 24.696], [1.38, 7.048, 24.696], [4.894, 7.14, 21.094], [9.072, 3.552, 24.636], [3.799, 8.333, 17.509], [3.774, 5.296, 22.695], [3.91, 1.427, 20.164], [1.056, 1.802, 22.886], [6.634, 7.052, 24.695], [10.206, 8.948, 18.825], [10.232, 2.836, 16.298], [7.743, 1.934, 18.984], [5.615, 5.011, 16.623], [3.332, 6.747, 18.818], [2.268, 10.088, 14.037], [9.462, 0.916, 15.522], [5.575, 6.589, 17.293], [1.406, 6.865, 14.035], [8.634, 9.673, 16.898], [9.836, 5.239, 14.144], [8.761, 3.19, 17.672], [7.87, 1.608, 16.565], [6.567, 6.032, 9.952], [9.922, 1.96, 13.932], [9.538, 8.079, 16.929], [4.327, 3.946, 17.348], [6.534, 9.844, 14.401], [7.532, 3.371, 21.305], [9.99, 7.343, 12.418], [6.332, 8.188, 14.165], [0.578, 7.093, 17.388], [0.435, 3.6, 14.409], [6.375, 4.354, 10.723], [5.127, 1.234, 18.604], [8.357, 7.069, 17.548], [5.436, 9.02, 18.487], [6.004, 10.233, 16.039], [3.19, 6.148, 14.366]]}, "structure_after_r2SCAN": {"cell_angstrom": [10.5, 10.5, 30.0], "elements": "O O Si O Si O Si O O O O Si O Si O O Si O O O O O O Si O O O O Si O O O Si Si Si O O Si O O Si O Si O O Si Si O O Si O Si Si O Si Si O O O O O O O O O O O Si O O Si Si O O Hf Hf O O O Hf Hf O O O O Hf Hf O Hf O Hf Hf O O O O O O O Hf Hf O O O O O O O O O Hf Hf O O O Hf Hf O O Hf O Hf O O O O Hf O Hf Hf O Hf Hf O O O O O Hf O Hf O O O O O Mo O O Zr O O O O Zr O O O Mo O Mo O O O O Zr Mo O O O O Zr", "tags": "0000110011101101010100000011000010000101101100111010111101000110010010101112212211121221222121112122111121111221121212222122211122211222121212211111111111111111111111111111", "positions_angstrom": [[2.664, 7.051, 7.515], [5.564, 3.476, 7.986], [6.219, 0.589, 7.016], [2.446, 10.055, 8.926], [2.628, 0.514, 15.474], [5.856, 0.978, 10.387], [6.163, 3.412, 6.486], [1.375, 8.033, 5.482], [10.076, 7.811, 15.053], [5.113, 9.102, 11.134], [6.661, 4.409, 12.357], [8.824, 4.387, 7.304], [4.33, 6.818, 12.355], [2.297, 10.274, 12.409], [7.292, 1.156, 8.128], [0.236, 5.273, 10.792], [5.41, 6.345, 5.992], [3.851, 7.209, 9.824], [6.736, 7.254, 5.683], [0.031, 0.006, 9.743], [0.376, 8.959, 7.734], [8.032, 5.595, 7.984], [9.531, 3.603, 8.544], [0.558, 3.048, 8.566], [3.46, 4.846, 8.565], [6.916, 9.828, 6.282], [8.676, 10.71, 13.994], [7.392, 3.033, 10.055], [0.179, 8.973, 6.135], [4.008, 6.889, 5.298], [3.392, 2.081, 8.586], [5.607, 4.732, 5.668], [0.74, 3.756, 11.231], [7.649, 8.38, 6.474], [3.836, 6.4, 8.442], [9.908, 4.815, 6.163], [5.872, 1.86, 6.019], [10.779, 6.82, 13.926], [5.21, 6.528, 7.591], [0.868, 7.932, 10.042], [10.127, 0.89, 11.048], [7.77, 8.082, 8.084], [3.96, 7.945, 11.295], [8.98, 7.038, 10.13], [9.162, 8.438, 5.836], [3.307, 0.58, 7.964], [7.859, 6.78, 9.05], [0.776, 0.238, 12.024], [10.106, 2.52, 11.27], [0.934, 4.253, 6.058], [2.824, 2.136, 15.282], [4.21, 3.451, 8.85], [7.315, 1.349, 9.793], [3.535, 0.679, 11.758], [0.974, 9.328, 9.177], [5.071, 0.161, 11.578], [0.987, 2.714, 5.436], [4.732, 3.671, 10.428], [1.383, 4.032, 7.587], [1.86, 5.415, 5.424], [4.829, 0.07, 7.712], [1.446, 3.159, 9.885], [8.463, 0.726, 10.746], [2.594, 0.757, 6.509], [7.766, 3.491, 6.504], [5.799, 5.676, 14.663], [0.278, 0.039, 5.629], [2.464, 6.873, 5.895], [2.639, 8.801, 11.775], [0.528, 1.597, 7.818], [10.414, 6.882, 10.892], [1.073, 1.298, 6.288], [11.047, 2.436, 18.751], [4.064, 7.681, 15.662], [8.298, 5.611, 20.404], [3.293, 9.252, 24.036], [1.822, 9.255, 22.643], [3.073, 4.619, 14.986], [9.793, 9.263, 22.436], [3.295, 2.25, 24.036], [9.8, 9.172, 20.331], [10.727, 0.557, 20.623], [6.481, 5.368, 19.664], [2.147, 0.503, 24.457], [2.496, 5.833, 19.908], [3.294, 5.748, 24.034], [11.21, 4.001, 22.921], [11.166, 3.854, 20.851], [8.547, 5.754, 24.02], [4.592, 7.501, 24.406], [5.957, 7.502, 22.93], [6.628, 9.167, 20.229], [4.59, 0.501, 24.411], [8.275, 7.797, 20.495], [8.242, 10.246, 19.501], [2.234, 4.537, 17.547], [9.794, 2.252, 22.438], [9.453, 4.898, 18.941], [1.825, 5.751, 22.638], [5.954, 0.502, 22.933], [4.633, 5.934, 20.117], [8.015, 4.921, 16.394], [1.25, 10.866, 16.376], [2.883, 0.896, 20.351], [4.539, 9.256, 22.45], [4.078, 3.819, 20.128], [0.754, 7.772, 20.666], [5.878, 10.964, 20.821], [5.881, 0.39, 12.971], [7.069, 9.254, 22.637], [5.958, 4.001, 22.93], [2.0, 7.631, 19.019], [3.095, 2.183, 18.26], [7.071, 2.25, 22.644], [3.88, 10.388, 16.219], [11.212, 7.503, 22.919], [1.655, 0.612, 18.859], [9.844, 7.506, 24.388], [7.401, 0.5, 24.455], [8.546, 9.254, 24.022], [9.797, 5.754, 22.435], [3.549, 3.449, 16.696], [2.147, 4.003, 24.457], [9.842, 0.505, 24.399], [4.543, 2.249, 22.45], [2.918, 9.41, 18.501], [2.092, 3.901, 19.419], [1.722, 3.847, 12.451], [8.548, 2.251, 24.026], [11.209, 0.505, 22.923], [4.591, 3.998, 24.406], [7.345, 0.763, 17.849], [9.673, 2.549, 20.4], [7.071, 5.754, 22.636], [7.402, 4.006, 24.451], [2.149, 7.5, 24.452], [5.596, 7.558, 20.856], [9.842, 4.004, 24.392], [4.504, 8.773, 17.28], [4.543, 5.748, 22.45], [4.564, 1.824, 19.985], [1.825, 2.254, 22.641], [7.403, 7.504, 24.45], [10.865, 9.323, 18.576], [10.643, 3.092, 16.149], [8.414, 2.275, 18.808], [6.378, 5.631, 16.309], [4.06, 7.208, 18.605], [2.416, 10.302, 14.007], [9.974, 1.183, 15.475], [6.298, 7.227, 16.965], [1.857, 7.065, 13.925], [9.24, 9.956, 16.661], [10.471, 5.27, 14.226], [9.214, 3.58, 17.446], [8.292, 1.941, 16.356], [6.648, 6.067, 9.995], [10.799, 1.988, 13.915], [10.094, 8.336, 16.862], [5.23, 4.494, 17.122], [7.039, 10.077, 14.232], [8.287, 3.823, 21.117], [10.232, 7.289, 12.432], [7.042, 8.419, 13.932], [1.138, 7.348, 17.249], [1.221, 3.674, 14.431], [6.394, 4.381, 10.725], [5.737, 1.723, 18.335], [8.929, 7.442, 17.663], [6.053, 9.501, 18.375], [6.559, 10.35, 15.902], [3.691, 6.436, 14.277]]}, "run_times": ["melt and quench of 2 cells with the learned potential PET-MAD, 64 runs (172 atoms): 2,144 to 6,633 s each on 4 vCPUs (AMD EPYC, Intel Xeon).", "r²SCAN relaxation, 127 runs (172 atoms): 118 to 975 s each on 16 vCPUs (AMD EPYC, Intel Xeon).", "HSE06 single point, 4 runs (172 atoms): 532 to 841 s each on 16 vCPUs (AMD EPYC)."]}